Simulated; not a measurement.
{"formula": "GaAlO3", "space_group": "Pna2_1", "property": "electronic permittivity and Born charges", "method": {"name": "HSE06 perturbation theory, with the ions held, on the structure from r²SCAN", "program": "dft", "known_error": "In our tests of HSE06 on 19 crystals without moments, the electronic permittivity was typically 2% from the measured one, and at worst 35% too low."}, "notes": ["Those differ slightly, which adds to the error of any difference between the runs, and can by itself fail a check.", "The indices and the reflectance, at normal incidence, hold well below the gap and above the vibrations, and the polarisability is by Clausius and Mossotti's relation. A single permittivity is a mean over directions, and the single index and the reflectance follow from the mean electronic permittivity. The principal indices are listed lowest first, and the birefringence is their spread.", "Tensors have x along a and y in the plane of a and b, and a Born tensor is that of the atom at its site's listed position, with a row for each direction of the field. An element's sites are numbered in the structure's order.", "The structure's stability wasn't tested in HSE06.", "The remaining notes are on the crystal's structure and ground state.", "The gap in r²SCAN is typically 20 to 30% too narrow, by our tests."], "caution": "Some of these results are doubtful; see the notes after them.", "values": {"electronic_permittivity": 3.34, "refractive_index": 1.83, "principal_refractive_indices": [1.825, 1.826, 1.834], "birefringence": 0.009, "reflectance_below_the_gap": 0.086, "electronic_polarisability_Å3_per_formula_unit": 5.03, "electronic_permittivity_tensor": [[3.36, 0, 0], [0, 3.33, 0], [0, 0, 3.33]], "born_charges_e": [{"site": "Ga1", "mean": 3.26, "tensor": [[3.23, 0, 0.08], [-0.1, 3.36, 0.15], [0.05, 0.18, 3.19]]}, {"site": "Ga2", "mean": 3.21, "tensor": [[3.25, 0.04, -0.04], [-0.1, 3.09, -0.01], [-0.06, -0.09, 3.3]]}, {"site": "Al1", "mean": 2.84, "tensor": [[2.78, -0.15, -0.04], [0.03, 2.83, -0.02], [0.02, -0.03, 2.91]]}, {"site": "Al2", "mean": 2.98, "tensor": [[3.19, 0.11, 0.01], [0.04, 3.02, -0.07], [0.01, -0.05, 2.74]]}, {"site": "O1", "mean": -1.94, "tensor": [[-2.02, -0.09, -0.2], [-0.04, -2.01, 0.39], [-0.24, 0.37, -1.79]]}, {"site": "O2", "mean": -2.06, "tensor": [[-2.02, 0.09, -0.06], [0.16, -2.12, 0.02], [-0.04, 0.02, -2.04]]}, {"site": "O3", "mean": -2.19, "tensor": [[-2.29, -0.15, 0.21], [-0.11, -2.08, -0.24], [0.21, -0.26, -2.2]]}, {"site": "O4", "mean": -2.07, "tensor": [[-1.93, -0.04, 0], [-0.02, -2.0, -0.06], [-0.01, -0.05, -2.27]]}, {"site": "O5", "mean": -2.03, "tensor": [[-2.11, -0.07, 0.28], [-0.02, -2.06, -0.45], [0.31, -0.46, -1.91]]}, {"site": "O6", "mean": -2.01, "tensor": [[-2.07, -0.03, -0.26], [-0.01, -2.04, 0.49], [-0.26, 0.46, -1.92]]}]}, "structure": {"cell": {"a": 4.931, "b": 8.504, "c": 9.164}, "sites": [["Ga", "4a", 0.1726, 0.032, 0], ["Ga", "4a", 0.19, 0.3516, 0.2147], ["Al", "4a", 0.171, 0.3457, 0.7979], ["Al", "4a", 0.1863, 0.6634, 0.9933], ["O", "4a", 0.0064, 0.173, 0.8577], ["O", "4a", 0.009, 0.4894, 0.3686], ["O", "4a", 0.0236, 0.824, 0.8801], ["O", "4a", 0.1439, 0.3354, 0.604], ["O", "4a", 0.1572, 0.6706, 0.629], ["O", "4a", 0.1568, 0.0072, 0.5977]], "relaxed_in": "r²SCAN", "starting_structure": "a calculated one from the Materials Project"}, "ground_state": {"method": "r²SCAN", "program": "dft", "energy_above_hull_meV_per_atom": 27, "magnetic_order": "none"}, "notes_on_the_results": {"notes": ["The field's k-mesh was a little too coarse. So HSE06's response is corrected by two thirds of the change that r²SCAN shows from that mesh to a converged one, since HSE06's electronic permittivity changed by about that share in our tests. Uncorrected, the mean electronic permittivity is 3.34."]}, "run_times": {"this_property": ["HSE06 single point (40 atoms, 12 k-points): 34 s on 16 vCPUs (AMD EPYC).", "HSE06 DFPT permittivity and Born charges with their ground state (40 atoms, 12 k-points): 19 min on 16 vCPUs (AMD EPYC).", "r²SCAN DFPT permittivity and Born charges with their ground state (40 atoms, 12 k-points): 87 s on 16 vCPUs (AMD EPYC).", "r²SCAN DFPT permittivity and Born charges with their ground state (40 atoms, 24 k-points, further k-points of its own for the field's response): 4.6 min on 4 vCPUs (AMD EPYC 7R43).", "Together these used 5.9 vCPU-hours."]}}